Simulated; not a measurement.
{"formula": "Dy2ZrS5", "space_group": "Pnma", "property": "electric field gradients and quadrupole couplings", "method": {"name": "r²SCAN", "program": "our DFT code", "known_error": "In our tests on 74 crystals, 83 quadrupole couplings of various elements lay typically 10% from the measured ones, and within 25% four times in five, though small ones can be far off."}, "notes": ["The gradients are for atoms at rest. Vzz is the tensor's principal value of largest size. A coupling is the size of eQVzz/h, for the isotope's tabulated quadrupole moment Q (Stone, IAEA, INDC(NDS)-0833, 2021). A site's number counts its element's sites in the structure's order.", "Any hyperfine field from the 4f moments of Dy is left out.", "The remaining notes are on the crystal's structure and ground state.", "Dy is calculated as trivalent, with its 4f electrons held in the core, so their moment and levels are left out. Its PAW file is pslibrary's, regenerated with an added f projector that was set by agreement with VASP.", "The gap in r²SCAN is typically 20 to 30% too narrow, by our tests."], "caution": "Some of these results are doubtful; see the notes after them.", "structure": {"cell": {"a": 11.579, "b": 7.734, "c": 7.252}, "sites": [["Dy", "8d", 0.1791, 0.0026, 0.0203], ["Zr", "4c", 0.494, 0.25, 0.0777], ["S", "4c", 0.2083, 0.25, 0.3081], ["S", "4c", 0.3182, 0.25, 0.8303], ["S", "4c", 0.4971, 0.25, 0.4496], ["S", "8d", 0.0952, 0.0368, 0.66]], "relaxed_in": "r²SCAN", "starting_structure": "a calculated one from the Materials Project"}, "values": {"sites": {"Dy": {"Vzz_1e21_V_per_m2": null}, "Zr": {"Vzz_1e21_V_per_m2": 4.34, "asymmetry": 0.97, "isotope": "91Zr", "quadrupole_coupling_size_MHz": 18.5, "highest_NQR_line_MHz": 4.91}, "S1": {"Vzz_1e21_V_per_m2": 1.97, "asymmetry": 0.37, "Vzz_axis": "along b", "isotope": "33S", "quadrupole_coupling_size_MHz": 3.3, "highest_NQR_line_MHz": 1.69}, "S2": {"Vzz_1e21_V_per_m2": -1.21, "asymmetry": 0.94, "Vzz_axis": "at 36° to its shortest bond (to Zr)", "isotope": "33S", "quadrupole_coupling_size_MHz": 2.03, "highest_NQR_line_MHz": 1.16}, "S3": {"Vzz_1e21_V_per_m2": -0.77, "asymmetry": 0.79, "Vzz_axis": "at 31° to its shortest bond (to Zr)", "isotope": "33S", "quadrupole_coupling_size_MHz": 1.29, "highest_NQR_line_MHz": 0.709}, "S4": {"Vzz_1e21_V_per_m2": 2.41, "asymmetry": 0.5, "Vzz_axis": "at 90° to its shortest bond (to Zr)", "isotope": "33S", "quadrupole_coupling_size_MHz": 4.05, "highest_NQR_line_MHz": 2.11}}}, "ground_state": {"method": "r²SCAN", "program": "our DFT code", "energy_above_hull_meV_per_atom": 0, "magnetic_order_without_4f_moments": "none"}, "notes_on_the_results": {"notes": ["In 10²¹ V/m², Vzz comes out as +7.43 (asymmetry 0.74) at Dy. That isn't given as a value, since the 4f electrons are frozen as a round shell, which leaves out their own gradient.", "By Löwdin's projections, S1's p orbital along the axis of Vzz holds 1.57 electrons, and the two across it 1.59 each on average; S2's p orbital along the axis of Vzz holds 1.60 electrons, and the two across it 1.59 each on average; S4's p orbital along the axis of Vzz holds 1.55 electrons, and the two across it 1.58 each on average. These counts move charge from anions to cations, so they compare only between sites with like neighbours, and to about 0.03 electron. In our tests an imbalance of under 0.2 electron followed the gradient poorly.", "Where the asymmetry is near 1, Vzz's sign and axis say little."]}, "run_times": {"this_property": ["Our DFT code, r²SCAN single point with electric field gradients (32 atoms, 72 k-points): 15 s on 16 vCPUs (AMD EPYC).", "Our DFT code, r²SCAN single point (32 atoms, 72 k-points): 26 s on 16 vCPUs (AMD EPYC).", "Together these used 11 vCPU-minutes."]}}